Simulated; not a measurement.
{"series": "A molecule breaks one of a surface atom's bonds (the etchant: NF₃; the proton's relay: none; the surface: amorphous Si₃N₄ with 4.3 F and 4.3 NH per nm²; the site: 1; the atom's end groups at first: F; the kind of bond: one to the solid; the earlier steps' gas: HF)", "what_changes": "the number of earlier steps on that atom", "about": "These values are gathered from the members' own records, and the series may have further members that aren't given here. A pair of members is compared in the methods that have both. The methods disagree on it if two put it in opposite orders, each by more than any stated margin, and it's otherwise too close to tell if one is within that margin. Signs are counted likewise. A percentage is null where the mean size is within the margin. Agreement between methods doesn't show that they're right.", "quantities": [{"quantity": "the adsorption energy, in eV", "methods_and_checks": ["Plane-wave PAW DFT on slabs in VASP 6.6.1, with no zero-point terms. A learned potential proposed the structures, r²SCAN+rVV10 converged them, and any other method is a single point on those. Where 17 saddles from the same search were set against experiments, mostly for small molecules on silicon and metals, r²SCAN+rVV10's energy from the gas was off by 0.38 eV on average (70% of their mean size), and too low in 16. Against seven measured activation energies of eliminations from silanes, halodisilanes and germanes in the gas, r²SCAN+rVV10 with zero-point terms was off by 0.18 eV on average (8%), and missed our mark on the changes between like reactions (0.28 eV off, or about 100% of their mean size). On those molecules ωB97M-V (7%) and CCSD(T) (5%) met our marks. The highest step of one atom's removal didn't predict the measured activation energies of eight whole etches of Si and SiO₂, and missed our mark. Three of those, all by halogens or their atoms, had a stage for which no path to a stable product was found, and the other five were off by 0.8 eV on average (about 80%). These checks, and any counts of repeated searches, are from calculations in our DFT code, another code. The quickest 26 of 28 steps that were searched afresh in both codes had the same sort of outcome, though in one a search found only a part of the path. Their r²SCAN+rVV10 barriers and other energies differed by a mean 0.018 eV (under 2%), and by at most 0.05 eV but for two reaction energies (0.13 and 0.28 eV), whose searches probably found different products. The other 2 weren't compared. RPBE has no dispersion term, so can put a state that dispersion binds, as it does a large adsorbed molecule, far too high. The methods' agreement is therefore also counted without it."], "members": [{"member": "0, (*N)₃SiF, bond to *N (a back bond)", "note": "Its own record lists a doubt. A search for the etchant's first reaction there has a record of its own.", "r²SCAN+rVV10": -0.27, "HSE06-D3(BJ)": -0.18, "rev-vdW-DF2": -0.21, "RPBE": 0.14}, {"member": "1, (*N)₂SiF₂, bond to *N (a back bond)", "note": "Its own record lists a doubt. One of its states has no gap, and so no true spin state.", "r²SCAN+rVV10": -0.23, "HSE06-D3(BJ)": -0.17, "rev-vdW-DF2": -0.18, "RPBE": 0.12}], "agreement": {"margin": 0.03, "all methods but RPBE": {"on_each_member's_sign": {"agree": 2, "disagree": 0}, "on_each_pair's_order": {"agree": 0, "disagree": 0, "too_close_to_tell": 1}}, "all methods": {"on_each_member's_sign": {"agree": 0, "disagree": 2}, "on_each_pair's_order": {"agree": 0, "disagree": 0, "too_close_to_tell": 1}}, "HSE06-D3(BJ) against r²SCAN+rVV10": {"on_each_member's_sign": {"agree": 2, "disagree": 0}, "on_each_pair's_order": {"agree": 0, "disagree": 0, "too_close_to_tell": 1}, "mean_difference": 0.075, "mean_absolute_difference_as_percent_of_the_mean_size": 30.0, "mean_absolute_difference_in_changes_between_members_as_percent_of_their_mean_size": 75.0}, "rev-vdW-DF2 against r²SCAN+rVV10": {"on_each_member's_sign": {"agree": 2, "disagree": 0}, "on_each_pair's_order": {"agree": 0, "disagree": 0, "too_close_to_tell": 1}, "mean_difference": 0.055, "mean_absolute_difference_as_percent_of_the_mean_size": 22.0, "mean_absolute_difference_in_changes_between_members_as_percent_of_their_mean_size": 25.0}, "RPBE against r²SCAN+rVV10": {"on_each_member's_sign": {"agree": 0, "disagree": 2}, "on_each_pair's_order": {"agree": 0, "disagree": 0, "too_close_to_tell": 1}, "mean_difference": 0.38, "mean_absolute_difference_as_percent_of_the_mean_size": 152.0, "mean_absolute_difference_in_changes_between_members_as_percent_of_their_mean_size": 150.0}}}, {"quantity": "the reaction energy, in eV", "methods_and_checks": ["Plane-wave PAW DFT on slabs in VASP 6.6.1, with no zero-point terms. A learned potential proposed the structures, r²SCAN+rVV10 converged them, and any other method is a single point on those. Where 17 saddles from the same search were set against experiments, mostly for small molecules on silicon and metals, r²SCAN+rVV10's energy from the gas was off by 0.38 eV on average (70% of their mean size), and too low in 16. Against seven measured activation energies of eliminations from silanes, halodisilanes and germanes in the gas, r²SCAN+rVV10 with zero-point terms was off by 0.18 eV on average (8%), and missed our mark on the changes between like reactions (0.28 eV off, or about 100% of their mean size). On those molecules ωB97M-V (7%) and CCSD(T) (5%) met our marks. The highest step of one atom's removal didn't predict the measured activation energies of eight whole etches of Si and SiO₂, and missed our mark. Three of those, all by halogens or their atoms, had a stage for which no path to a stable product was found, and the other five were off by 0.8 eV on average (about 80%). These checks, and any counts of repeated searches, are from calculations in our DFT code, another code. The quickest 26 of 28 steps that were searched afresh in both codes had the same sort of outcome, though in one a search found only a part of the path. Their r²SCAN+rVV10 barriers and other energies differed by a mean 0.018 eV (under 2%), and by at most 0.05 eV but for two reaction energies (0.13 and 0.28 eV), whose searches probably found different products. The other 2 weren't compared. RPBE has no dispersion term, so can put a state that dispersion binds, as it does a large adsorbed molecule, far too high. The methods' agreement is therefore also counted without it."], "members": [{"member": "0, (*N)₃SiF, bond to *N (a back bond)", "note": "Its own record lists a doubt. A search for the etchant's first reaction there has a record of its own.", "r²SCAN+rVV10": -1.9, "HSE06-D3(BJ)": -1.55, "rev-vdW-DF2": -1.66, "RPBE": -0.72}, {"member": "1, (*N)₂SiF₂, bond to *N (a back bond)", "note": "Its own record lists a doubt. One of its states has no gap, and so no true spin state. It's to the lowest product found, which is at another bond or site than the path. The path's own is -1.21 eV in r²SCAN+rVV10.", "r²SCAN+rVV10": -2.17, "HSE06-D3(BJ)": -1.9, "rev-vdW-DF2": -1.99, "RPBE": -1.41}], "agreement": {"margin": 0.03, "all methods but RPBE": {"on_each_member's_sign": {"agree": 2, "disagree": 0}, "on_each_pair's_order": {"agree": 1, "disagree": 0}}, "all methods": {"on_each_member's_sign": {"agree": 2, "disagree": 0}, "on_each_pair's_order": {"agree": 1, "disagree": 0}}, "HSE06-D3(BJ) against r²SCAN+rVV10": {"on_each_member's_sign": {"agree": 2, "disagree": 0}, "on_each_pair's_order": {"agree": 1, "disagree": 0}, "mean_difference": 0.31, "mean_absolute_difference_as_percent_of_the_mean_size": 15.2, "mean_absolute_difference_in_changes_between_members_as_percent_of_their_mean_size": 29.6}, "rev-vdW-DF2 against r²SCAN+rVV10": {"on_each_member's_sign": {"agree": 2, "disagree": 0}, "on_each_pair's_order": {"agree": 1, "disagree": 0}, "mean_difference": 0.21, "mean_absolute_difference_as_percent_of_the_mean_size": 10.3, "mean_absolute_difference_in_changes_between_members_as_percent_of_their_mean_size": 22.2}, "RPBE against r²SCAN+rVV10": {"on_each_member's_sign": {"agree": 2, "disagree": 0}, "on_each_pair's_order": {"agree": 1, "disagree": 0}, "mean_difference": 0.97, "mean_absolute_difference_as_percent_of_the_mean_size": 47.7, "mean_absolute_difference_in_changes_between_members_as_percent_of_their_mean_size": 155.6}}}]}